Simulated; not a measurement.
{"property": "formation energy and charge levels of a defect in a 2D semiconductor or insulator", "host": "monolayer phosphorene (black phosphorus)", "formula": "P", "defect": "Mo on a site of P", "symbol": "Mo_P", "series": ["Atoms on a site of P, in monolayer phosphorene, with what is put in changing", "Monolayers with Mo on the site of an atom, with the host changing"], "method": "Plane-wave PAW DFT in our DFT code, on a free-standing monolayer that repeats only in its plane, with no symmetry and no vibrations. r²SCAN+rVV10 made 116 rough relaxations in a cell of 48 sites at one k-point, from different sites, remade bonds, random moves and net spins, and from the lowest neutral shapes among 120 relaxations in a learned potential. The search had no starts from the learned potential PET-MAD. In 3,051 other cases its starts gave a neutral form over 0.1 eV (4% of a typical gap) below the other first starts' in 1.0%, and such a form of another defect in 2.4%. That test covered only neutral states. r²SCAN+rVV10 relaxed the lowest few at each charge in the main cell of 144 sites at Γ, and HSE06, which has no dispersion here, relaxed the lowest few of those, and each charge's shape at the next. r²SCAN+rVV10 also tried HSE06's lowest. rev-vdW-DF2 relaxed only r²SCAN+rVV10's lowest, or failing that HSE06's. Each of these three functionals has its own lattice, which is held. Forces were brought under 0.025 eV/Å. The charges from −2 to +2 were tried. The screened hybrid is a single point on HSE06's structure. It is r²SCAN with a share of exact exchange that follows the sheet's calculated screening, from 7% at short range to 100% at long range. Spin–orbit coupling is only in the values that name it, which are single points with any moment along the normal. Each listed charge's lowest state in the main cell was tested by our DFT code's search for lower electronic states. A charged cell is corrected to a lone defect by our own form of the dielectric-slab correction (after Komsa and others, Phys. Rev. X 4, 031044), with r²SCAN+rVV10's static polarisabilities and the far atoms' potentials.", "lab_check_and_known_error": "This kind missed its lab check for levels, sites and ionisation energies, and passed it for the type of doping. The levels were measured by tunnelling in Mo and W dichalcogenides on substrates, while these sheets are free, and are themselves uncertain by 0.1 to 0.35 eV. With spin–orbit shifts added, HSE06's one-electron levels missed 21 measured depths by 0.30 eV on average (14% of the gap, against a mark of 10%), mostly by being shallower, and ordered 87% of clearly different pairs rightly. Its charge transition levels missed 12 by 0.29 eV (15%), the screened hybrid's by 0.27 (14%), and both ordered only 55% rightly. HSE06 had the measured type of doping in 24 of 26 cases, and the site, shape or spin in 10 of 14, some of them measured on thicker crystals, and two hosts' ionisation energies missed by 3% on average. Before doubtful measurements were set aside those were 25 of 29, 10 of 15 and, for three hosts, 6%. No formation energy was checked against a measurement. In r²SCAN+rVV10, and mostly in Mo and W dichalcogenides, a cell about twice as large moved formation energies and levels by 0.02 eV on average (under 1% of the mean energy or gap), though a shallow carrier's can move by 0.2. In that functional VASP repeated 49 formation energies to 0.02 eV on average (0.7% of their mean size), and 99 levels to under 0.01 eV (0.3% of the gap). In 59 cases from across this kind, a search with three times the starts found an HSE06 state that was over 0.1 eV lower (4% of a typical gap) at 10 of 195 charges, by up to 0.85 eV, though at none in a Mo or W dichalcogenide.", "definitions": "A defect counts as named while its guests stay near their sites and no other atom leaves its own by most of a bond. Other defects of the same atoms, such as swaps, weren't searched in full. Charge transition levels are thermodynamic, between the lowest shapes and spins found at each charge, and include the weakly screened energy of charging a sheet in vacuum. Of the band gaps, only the screened hybrid's and G₀W₀'s have that energy too, so a level just beyond another method's edge (a negative depth) can be inside a free sheet's gap. The screened hybrid's depths can be a few tenths of an eV too large, as its gap is mostly wider than G₀W₀'s and lacks spin–orbit coupling. A substrate or a dielectric would narrow the gap, and make donors and acceptors shallower. A carrier spreads over the cell if its mean weight on the outer half of the atoms is over 60% of that on all. A charge that is only such a carrier isn't counted, and a method that doesn't hold a charge has no value for its levels. A defect that is positive at mid-gap acts as a donor, and one that is negative as an acceptor, while a neutral one may still be a deep trap. There two charges are given where a level lies within 0.1 eV, and a neutral defect's spread carrier counts as given up. The screening length is 2π times the in-plane polarisability. One-electron levels are Kohn–Sham eigenvalues above that method's valence band, aligned by the far atoms with no charge correction. They're among the ten bands on either side of the last filled one, less those that spread over the cell. Without spin or spin–orbit coupling each holds two electrons. HSE06's solid reservoirs have r²SCAN+rVV10's cells, which are scaled to its own minimum unless they hold layers, chains or molecules. In a limit that is rich in one of the host's elements, the monolayer sets the other's, and no further compound is considered. A method in which the monolayer is unstable against its elements has no such limits. Heights count from the bent sheet, and nearest atoms are in Å from the defect's middle, with z along the normal. Moments are Hirshfeld's. A small v is a vacancy.", "notes": ["In r²SCAN+rVV10 neutral Mo_P is metastable, since the same atoms are lower as another defect, which is described at the end. No barrier between them was calculated, and no other neutral value is of that form.", "Mo_P(+1) bends or strains the whole cell, so its energy depends on the cell's size.", "Mo_P(-1) ended with another shape in rev-vdW-DF2 than it started with.", "At the charge +2, r²SCAN+rVV10 didn't hold a further hole at the defect.", "At the charge -2, HSE06 didn't hold a further electron at the defect.", "In the screened hybrid the charge +1 is stable over less than 0.15 eV, which is within the method's error.", "In HSE06 the charge -1 is stable over less than 0.15 eV, which is within the method's error."], "host_values": {"lattice_constants_Å": {"HSE06": [3.284, 4.583], "r²SCAN+rVV10": [3.288, 4.587], "rev-vdW-DF2": [3.309, 4.541]}, "bonds_in_HSE06_Å": {"P–P": [2.2, 2.23]}, "band_gap_eV": {"HSE06": 1.6, "screened hybrid": 2.15, "r²SCAN+rVV10": 1.03, "rev-vdW-DF2": 0.78, "r²SCAN+rVV10 with spin–orbit coupling": 1.03, "G₀W₀ from r²SCAN, on HSE06's structure": 2.18}, "valence_band_from_the_vacuum_eV": {"HSE06": -5.46, "screened hybrid": -5.76, "r²SCAN+rVV10": -5.2, "rev-vdW-DF2": -5.16, "r²SCAN+rVV10 with spin–orbit coupling": -5.2}, "static_screening_length_in_r²SCAN+rVV10_Å": 32.4}, "formation_energy_when_neutral_eV": {"caution": "Some of these results are doubtful; see the notes after them.", "from bcc Mo and black P": {"HSE06": 1.81, "r²SCAN+rVV10": 1.94, "rev-vdW-DF2": 2.22}, "with P from the monolayer itself": {"HSE06": 1.82, "r²SCAN+rVV10": 2.03, "rev-vdW-DF2": 2.33}, "notes_on_the_results": {"caution": ["At the charge 0 the same atoms were 0.1 eV lower as another defect, in r²SCAN+rVV10, which isn't counted."]}}, "charge_with_the_Fermi_level_at_mid_gap": {"HSE06": "0", "screened hybrid": "0", "r²SCAN+rVV10": "0", "rev-vdW-DF2": "0"}, "charges_stable_within_the_gap": {"HSE06": [0, -1], "screened hybrid": [1, 0, -1]}, "charge_transition_levels": [{"transition": "(+1/0)", "caution": "Some of these results are doubtful; see the notes after them.", "from_the_vacuum_eV": {"HSE06": -5.71, "screened hybrid": -5.72, "r²SCAN+rVV10": -5.5, "rev-vdW-DF2": -5.0, "r²SCAN+rVV10 with spin–orbit coupling": -5.5}, "above_the_valence_band_eV": {"HSE06": -0.25, "screened hybrid": 0.03, "r²SCAN+rVV10": -0.31, "rev-vdW-DF2": 0.16, "r²SCAN+rVV10 with spin–orbit coupling": -0.3}, "below_the_conduction_band_eV": {"HSE06": 1.85, "screened hybrid": 2.12, "r²SCAN+rVV10": 1.34, "rev-vdW-DF2": 0.62, "r²SCAN+rVV10 with spin–orbit coupling": 1.33}, "notes_on_the_results": {"caution": ["At the charge 0 the same atoms were 0.1 eV lower as another defect, in r²SCAN+rVV10, which isn't counted."]}}, {"transition": "(0/-1)", "caution": "Some of these results are doubtful; see the notes after them.", "from_the_vacuum_eV": {"HSE06": -3.98, "screened hybrid": -4.02, "r²SCAN+rVV10": -4.09, "rev-vdW-DF2": -4.45, "r²SCAN+rVV10 with spin–orbit coupling": -4.09}, "above_the_valence_band_eV": {"HSE06": 1.48, "screened hybrid": 1.74, "r²SCAN+rVV10": 1.1, "rev-vdW-DF2": 0.7, "r²SCAN+rVV10 with spin–orbit coupling": 1.1}, "below_the_conduction_band_eV": {"HSE06": 0.12, "screened hybrid": 0.41, "r²SCAN+rVV10": -0.07, "rev-vdW-DF2": 0.08, "r²SCAN+rVV10 with spin–orbit coupling": -0.07}, "notes_on_the_results": {"caution": ["At the charge 0 the same atoms were 0.1 eV lower as another defect, in r²SCAN+rVV10, which isn't counted. At the charge -1 the same atoms were 0.4 eV lower as another defect, in r²SCAN+rVV10's rough search, which isn't counted."]}}], "agreement_of_the_methods": "HSE06, r²SCAN+rVV10 and rev-vdW-DF2 agree on the sign of the formation energy from the elements, and span 0.41 eV, or 18% of the largest. HSE06, screened hybrid, r²SCAN+rVV10 and rev-vdW-DF2 agree on its charge at mid-gap. From the vacuum, the 4 functionals' (+1/0) levels span 0.72 eV, or 45% of HSE06's gap. From the vacuum, the 4 functionals' (0/-1) levels span 0.47 eV, or 29% of HSE06's gap.", "states": [{"charge": 1, "method": "HSE06", "net_spin_μB": 0, "structure": "One Mo lies 0.28 Å inwards and 0.83 Å sideways from a site of P, with 7 P at 2.30, 2.37 (×2), 2.54 (×2) and 2.80 (×2) Å. The sheet bends by 0.6 Å across the cell.", "Bader_charges_e": ["Mo +0.87"], "one_electron_levels_in_the_gap_eV": {"HSE06": ["0.79: empty, 60% on P, 40% on Mo", "0.83: empty, 62% on P, 38% on Mo", "1.49: empty, 96% on P", "1.55: empty, 95% on P, 5% on Mo"], "r²SCAN+rVV10 with spin–orbit coupling": ["0.34 (×2): empty", "0.42 (×2): empty"]}, "charge_correction_eV": 0.61, "nearest_atoms": ["Mo 0.00 0.00 0.25", "P -1.57 1.76 0.54", "P 1.57 1.76 0.54", "P 0.00 0.09 -2.04", "P 1.46 -2.06 0.54", "P -1.47 -2.06 0.54", "P 1.62 -1.36 -1.57", "P -1.62 -1.37 -1.57"], "next_states_found": [{"higher_by_eV": {"HSE06": 0.09}, "net_spin_μB": 2, "structure": "One Mo lies 0.11 Å inwards and 0.74 Å sideways from a site of P, with 6 P at 2.34, 2.41, 2.44, 2.62, 2.75 and 2.83 Å. The sheet bends by 0.4 Å across the cell."}]}, {"charge": 0, "method": "HSE06", "net_spin_μB": 3, "structure": "One Mo lies 0.12 Å outwards and 0.60 Å sideways from a site of P, with 5 P at 2.39, 2.44 (×2) and 2.83 (×2) Å. The sheet bends by 0.4 Å across the cell.", "largest_moments_μB": ["Mo 2.47", "P 0.07", "P 0.07"], "Bader_charges_e": ["Mo +0.94"], "one_electron_levels_in_the_gap_eV": {"HSE06": ["1.44: down, empty, 68% on P, 32% on Mo"], "r²SCAN+rVV10 with spin–orbit coupling": ["0.88: empty"]}, "nearest_atoms": ["Mo 0.00 0.00 0.81", "P -1.62 1.83 0.84", "P 1.62 1.83 0.84", "P 0.00 -0.24 -1.57", "P 1.57 -2.34 0.53", "P -1.58 -2.34 0.53", "P 3.31 0.49 0.67", "P -3.32 0.49 0.67", "P 1.68 -1.69 -1.60", "P -1.69 -1.69 -1.60"], "next_states_found": [{"higher_by_eV": {"HSE06": 0.22}, "net_spin_μB": 1, "structure": "One Mo lies 0.15 Å inwards and 0.77 Å sideways from a site of P, with 6 P at 2.33, 2.39, 2.42, 2.51, 2.69 and 2.73 Å. The sheet bends by 0.6 Å across the cell."}]}, {"charge": -1, "method": "HSE06", "net_spin_μB": 2, "structure": "One Mo lies 0.05 Å outwards and 0.70 Å sideways from a site of P, with 5 P at 2.39, 2.43 (×2) and 2.63 (×2) Å. The sheet bends by 0.5 Å across the cell.", "largest_moments_μB": ["Mo 1.72", "P 0.09", "P 0.09"], "Bader_charges_e": ["Mo +0.81"], "one_electron_levels_in_the_gap_eV": {"HSE06": ["0.24: up, filled, 71% on P, 29% on Mo", "0.31: up, filled, 68% on P, 32% on Mo", "0.02: down, filled, 99% on P", "0.72: down, filled, 59% on P, 41% on Mo"], "r²SCAN+rVV10 with spin–orbit coupling": ["0.31: filled", "0.38: filled", "0.58: filled"]}, "charge_correction_eV": 0.61, "nearest_atoms": ["Mo 0.00 0.00 0.71", "P 1.62 1.80 0.86", "P -1.62 1.80 0.86", "P 0.00 -0.09 -1.68", "P -1.47 -2.17 0.51", "P 1.48 -2.17 0.51", "P -1.66 -1.57 -1.63", "P 1.66 -1.57 -1.63", "P 3.37 0.57 0.63", "P -3.37 0.57 0.63"], "next_states_found": [{"higher_by_eV": {"HSE06": 0.21}, "net_spin_μB": 0, "structure": "One P lies 1.22 Å outwards and 1.15 Å sideways from a site of P, with 1 P at 2.18 Å and 1 Mo at 2.23 Å. From it, that site's other neighbours are 1 P at 3.83 Å. One Mo lies 0.95 Å inwards and 1.09 Å sideways from a site of P, with 7 P at 2.23, 2.31, 2.39, 2.53, 2.65, 2.67 and 2.84 Å. Those two sites are 2.20 Å apart, in one plane of atoms. The sheet bends by 0.3 Å across the cell."}]}], "lowest_neutral_shapes_of_the_search": [{"method": "r²SCAN+rVV10, roughly, in the small cell", "above_the_lowest_eV": 0.0, "net_spin_μB": 3, "structure": "One Mo lies 0.07 Å outwards and 0.51 Å sideways from a site of P, with 5 P at 2.39, 2.42 (×2) and 2.95 (×2) Å. The sheet bends by 0.2 Å across the cell."}, {"method": "r²SCAN+rVV10, roughly, in the small cell", "above_the_lowest_eV": 0.1, "net_spin_μB": 1, "structure": "One Mo lies 0.19 Å inwards and 0.73 Å sideways from a site of P, with 6 P at 2.33, 2.37, 2.41, 2.56, 2.74 and 2.78 Å. The sheet bends by 0.3 Å across the cell."}, {"method": "r²SCAN+rVV10, roughly, in the small cell", "above_the_lowest_eV": 0.29, "net_spin_μB": 1, "structure": "One P lies 1.19 Å outwards and 0.88 Å sideways from a site of P, with 1 P at 2.15 Å and 1 Mo at 2.27 Å. From it, that site's other neighbours are 1 P at 3.85 Å. One Mo lies 1.00 Å inwards and 1.19 Å sideways from a site of P, with 7 P at 2.27, 2.37, 2.39, 2.57, 2.64, 2.71 and 2.89 Å. Those two sites are 2.20 Å apart, in one plane of atoms. The sheet bends by 0.2 Å across the cell."}], "the_same_neutral_atoms_as_another_defect": {"lower_by_eV": {"HSE06": -0.13, "r²SCAN+rVV10": 0.09}, "method": "HSE06", "net_spin_μB": 1, "structure": "One P lies 1.13 Å beyond the sheet's outer plane of atoms, bridging two atoms, with 1 P at 2.10 Å and 1 Mo at 2.31 Å. One Mo lies 0.76 Å inwards and 1.03 Å sideways from a site of P, with 7 P at 2.31, 2.36, 2.38, 2.45, 2.49, 2.91 and 3.02 Å. A site of P is empty, and around it P–P is 3.57 Å, against 3.50 Å in the perfect sheet. Those two sites are 2.20 Å apart, in one plane of atoms. The sheet bends by 0.6 Å across the cell."}, "run_times": ["r²SCAN+rVV10 single point in our DFT code (48 atoms): 12 s on 4 vCPUs (AMD EPYC).", "r²SCAN+rVV10 rough relaxations of the search, up to eight in turn, in our DFT code, 24 runs (48 atoms): 60 to 1,382 s each on 4 vCPUs (AMD EPYC 9755).", "relaxations with a learned potential, and not DFT (48 atoms): 8 s on one shared H100.", "r²SCAN+rVV10 single point in our DFT code, 5 runs (144 atoms): 32 to 145 s each on 16 vCPUs (AMD EPYC, AMD EPYC 9755).", "r²SCAN+rVV10 relaxation in our DFT code, 13 runs (144 atoms): 247 to 589 s each on 16 vCPUs (AMD EPYC 9755, Intel Xeon 6975P-C).", "HSE06 single point in our DFT code (144 atoms): 13 s on one H200.", "HSE06 relaxation in our DFT code, 12 runs (144 atoms): 15 to 33 s each on one H100.", "r²SCAN+rVV10 search for a lower electronic state in our DFT code, 5 runs (144 atoms): 360 to 504 s each on 16 vCPUs (AMD EPYC 9755).", "HSE06 search for a lower electronic state in our DFT code, 6 runs (144 atoms): 28 to 42 s each on one H100.", "screened hybrid single point in our DFT code (144 atoms): 35 s on one H200.", "screened hybrid single point with a search for a lower electronic state in our DFT code, 3 runs (144 atoms): 46 to 105 s each on one H100.", "rev-vdW-DF2 single point in our DFT code (144 atoms): 20 s on 16 vCPUs (AMD EPYC).", "rev-vdW-DF2 relaxation with a search for a lower electronic state in our DFT code, 3 runs (144 atoms): 178 to 430 s each on 16 vCPUs (AMD EPYC 9755, Intel Xeon 6975P-C).", "r²SCAN+rVV10 spin–orbit single point in our DFT code (144 atoms): 10 s on one H100.", "r²SCAN+rVV10 spin–orbit single point with a search for a lower electronic state in our DFT code, 3 runs (144 atoms): 16 to 36 s each on one H100."]}